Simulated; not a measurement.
{"formula": "Ag3SbI2Cl6", "space_group": "C2/m", "property": "electric field gradients and quadrupole couplings", "method": {"name": "r²SCAN+rVV10", "program": "dft", "known_error": "In our tests on 74 crystals, 83 quadrupole couplings of various elements lay typically 10% from the measured ones, and within 25% four times in five, though small ones can be far off."}, "notes": ["The gradients are for atoms at rest. Vzz is the tensor's principal value of largest size. A coupling is the size of eQVzz/h, for the isotope's tabulated quadrupole moment Q (Stone, IAEA, INDC(NDS)-0833, 2021). A site's number counts its element's sites in the structure's order.", "Spin–orbit coupling is left out, which can move the gradients at and beside Sb and I. In our tests it moved some heavy elements' by next to nothing, and Bi's in Bi₂Se₃ by over half.", "The remaining notes are on the crystal's structure and ground state.", "r²SCAN+rVV10 puts Cu's and Ag's filled d levels too high, so such a compound's gap is typically 1 to 2 eV too narrow, and can close."], "caution": "The crystal's structure or ground state is in some doubt; see the notes after the results.", "values": {"sites": {"Ag1": {"Vzz_1e21_V_per_m2": -8.32, "asymmetry": 0.34}, "Ag2": {"Vzz_1e21_V_per_m2": -9.27, "asymmetry": 0.58}, "Sb": {"Vzz_1e21_V_per_m2": 1.08, "asymmetry": 0.46, "isotope": "121Sb", "quadrupole_coupling_size_MHz": 14.2, "highest_NQR_line_MHz": 4.11}, "I": {"Vzz_1e21_V_per_m2": 28.2, "asymmetry": 0.65, "isotope": "127I", "quadrupole_coupling_size_MHz": 470, "highest_NQR_line_MHz": 132}, "Cl1": {"Vzz_1e21_V_per_m2": 21.5, "asymmetry": 0.04, "Vzz_axis": "towards a neighbouring Sb", "isotope": "35Cl", "quadrupole_coupling_size_MHz": 42.5, "highest_NQR_line_MHz": 21.2}, "Cl2": {"Vzz_1e21_V_per_m2": 23.6, "asymmetry": 0.25, "Vzz_axis": "towards a neighbouring Sb", "isotope": "35Cl", "quadrupole_coupling_size_MHz": 46.6, "highest_NQR_line_MHz": 23.6}}}, "structure": {"cell": {"a": 14.326, "b": 7.79, "c": 5.823, "beta": 92.83}, "sites": [["Ag", "2a", 0, 0, 0], ["Ag", "4f", 0.25, 0.25, 0.5], ["Sb", "2d", 0, 0.5, 0.5], ["I", "4i", 0.1841, 0, 0.1823], ["Cl", "4i", 0.3667, 0, 0.7418], ["Cl", "8j", 0.0722, 0.2765, 0.7381]], "relaxed_in": "r²SCAN+rVV10", "starting_structure": "a calculated one from the Alexandria database"}, "ground_state": {"method": "r²SCAN+rVV10", "program": "dft", "energy_above_hull_meV_per_atom": 53, "magnetic_order": "none"}, "notes_on_the_results": {"notes": ["By Löwdin's projections, Cl1's p orbital along the axis of Vzz holds 1.54 electrons, and the two across it 1.92 each on average; Cl2's p orbital along the axis of Vzz holds 1.53 electrons, and the two across it 1.94 each on average. These counts move charge from anions to cations, so they compare only between sites with like neighbours, and to about 0.03 electron. In our tests such counts followed large changes of a gradient, but not always those of about 10%.", "The remaining notes are on the crystal's structure and ground state.", "The crystal's relaxation moved far from the starting structure."]}, "run_times": {"this_property": ["r²SCAN+rVV10 single point with electric field gradients (12 atoms, 120 k-points): 14 s on 16 vCPUs (Intel Xeon).", "r²SCAN+rVV10 single point (12 atoms, 120 k-points): 21 s on 16 vCPUs (Intel Xeon).", "Together these used 9.3 vCPU-minutes."]}}